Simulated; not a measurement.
{"subject": "A step of wet etching: the Si–H bond of Si(GeH₃)₂(OH)–H, attacked in water by water, with 3 further water molecules", "context": "The cluster is a free molecule that stands for one site of SiGe, with no lattice to hold it. The etchant is met in rinses and every aqueous bath. Clusters and etchants are crossed systematically, so this needn't be a workable etch, and one step's rate isn't a film's etch rate.", "cluster_smiles": "O[Si:1]([GeH3])([GeH3])[H:2]", "etchant_smiles": "[OH2:3]", "numbered_atoms": "1 is the centre, 2 leaves it, and 3 or an atom like it attacks. Protons on N, O, S and halogens are free to move, so the names are of the starting forms.", "total_charge": 0, "method": {"search": "A learned potential (OrbMol-v2), with a correction for the solvent that we fitted to DFT, searched at random for the complexes, intermediates and saddles, with protons passing directly or by way of the other molecules. It kept only paths on which the named etchant breaks the named bond, though a water may bind the centre too, and which leave the cluster's other bonds whole. So an attack by another of the molecules, on another bond or on a capping group may be faster. Most of that search ran on a quicker network that we taught to copy the potential, which then refined the lowest. All structures are closed shells, so no path by way of radicals, or of the solid's own electrons and holes, was searched.", "structures_and_vibrations": "B3LYP-D4 in PySCF, in a C-PCM continuum of water with SMD's radii (but at least 2 Å for metals), then converged the lowest candidates, followed each saddle downhill to both its ends by relaxations in short steps, and gave the vibrations, by differences of its forces. Its basis is def2-SVP on H to F, and def2-TZVP on heavier atoms without the main groups' f functions, with diffuse functions on N, chalcogens and halogens. Every structure, vibration and energy here is from DFT or beyond. ", "energies": "Final energies are single points by PySCF, in the def2-TZVPD basis with density fitting, in SMD's continuum of water at 25 °C, with SMD18's radii for Br and I and at least 2 Å for each metal. Elements past Kr have def2's scalar-relativistic core potentials, and there is no other relativity, no spin–orbit coupling and no counterpoise correction. The second continuum is C-PCM, with 1.2 times the van der Waals radii (1.32 Å for H, and at least 2.4 Å for metals) and no surface tensions. The values in a vacuum are on the same structures. There most ions with two or more negative charges don't bind their last electrons, which only the basis holds in. CCSD(T) is a composite estimate of its basis limit in a vacuum, with ωB97M-V's solvation energy added: Hartree–Fock in quadruple zeta, MP2's correlation extrapolated from triple and quadruple zeta (both by PySCF), and Psi4's DLPNO-CCSD(T) less its local MP2 in triple zeta, with its normal cut-offs, but for a tight one on pairs and looser ones on triples. The bases are jun-cc-pV(n+d)Z for H, B to F and Al to Cl, cc-pwCVnZ for the d block, and aug-cc-pwCVnZ less its highest diffuse shell for the heavier p block, with core potentials from Cu on. The d block's outer cores and the heavier p block's d shells are correlated, and other cores are frozen. On 14 small reactions of ours, the local approximation was 0.014 eV (0.6% of their mean size) from canonical CCSD(T) on average, and at most 0.04 eV (3%), and bound every complex a little too weakly. ωB97M-V was repeated in def2-QZVPPD, as a check of the basis. Psi4 repeated ωB97M-V as a second code, with PCMSolver's IEF-PCM on the same spheres, in the median of five tilings. It began from PySCF's orbitals in a small basis, and took from PySCF SMD's surface tensions and any core potentials' integrals.", "charges_and_bond_orders": "Charges, Wiberg's bond orders (both in intrinsic atomic orbitals) and frontier levels are ωB97M-V's in SMD. Atoms are numbered by their lines in that point's own structure, and angles are in degrees.", "free_energies": "A free energy adds to each method's energy the zero-point and thermal terms of a rigid rotor and harmonic oscillator, with Grimme's free-rotor entropy for soft modes, at 1 mol/L. Each state is the lowest arrangement that was found for it, with no symmetry number or entropy of conformers, so values are for one bond. Changes of conformer and of hydrogen bonds, the moves of protons away from an intermediate's centre or within the reactants' and products' complexes, and a metal's uptake of water are all taken to be fast.", "barriers_and_rates": "The barrier is the largest rise in free energy along the path, from the separate reactants, their complex, or any intermediate that is reached before that rise's top. B3LYP-D4, with estimated thermal terms, judges which minima off the path are so reached. But where such a minimum seemed deep enough to raise the barrier, and its way in lay within about 30 kJ/mol of that top, ωB97M-V at 25 °C settles it for all methods. Every method's barrier is along the path that is lowest by ωB97M-V, which needn't be its own lowest. Rates are Eyring's, with no tunnelling or recrossing. The continuum is that of pure water at 25 °C at every temperature, which is a rough stand-in for a hot or concentrated bath, and its own entropy is counted in the energy. Bringing molecules together costs a gas's entropy here, so a barrier from the separate reactants probably grows too fast with temperature, by roughly 15 kJ/mol in 100 K, and these rates give no reliable activation energy."}, "known_errors": "These calculations missed their check against measurements, in every method. On 31 measured rates of molecules in water, ωB97M-V's barriers are 13 kJ/mol (17%) off on average, which is over a hundredfold in rate. It orders 49 of 53 clearly different pairs of molecules' rates rightly, but its differences are about as far off as the measured ones are large. Against 19 etch rates of Si, Ge and their compounds, each taken as one site's barrier, it's 27 kJ/mol (30%) off, and orders only 16 of 21 clear pairs rightly, so it doesn't predict selectivities. Its 22 activation energies are 30 kJ/mol (51%) too low on average. No molecule tested an oxidation, fluoride's attack on Si, or any bond of Si or Ge but Si–O, and nothing tested HfO₂, ZrO₂, a low-k film or any III–V compound but AlN. For Si–Si and Si–H bonds, ωB97M-V's barriers are 4 kJ/mol (5%) off on average against five etch rates of silicon, in baths with no oxidant. In our own tests, three new searches in place of the one, with an earlier and less thorough way of following them up, moved 102 barriers by 4 kJ/mol (6%) on average, 13 of them by over 10, and by at most 26. Converging and vibrating the structures again in a triple-zeta basis on every atom moved 21 smaller cases' barriers by 1.2 kJ/mol (1.4%) on average, and by at most 4. The forces leave out the grid's response. Adding it, on a finer grid, moved 34 structures' free energies by 0.3 kJ/mol on average (0.4% of a typical barrier), and by at most 3.", "separate_reactants": {"about": "The zero of every level is the cluster alone at 1 mol/L, and the etchant together with its waters at 13.8 mol/L, which is pure water's 55.3 shared among such clusters, each in the continuum.", "cluster": {"centre": "Si2", "centre's_charge": 0.78, "centre's_neighbours": [{"atoms": "Si2–H6", "group": "H, which leaves", "length_ang": 1.485, "bond_order": 0.93, "charge": -0.14}, {"atoms": "Si2–O1", "group": "OH", "length_ang": 1.675, "bond_order": 0.74, "charge": -0.91, "hydrogen_bonds_accepted": 0, "angle_from_the_leaving_atom": 104}, {"atoms": "Si2–Ge3", "group": "GeH₃", "length_ang": 2.397, "bond_order": 0.95, "charge": 0.18, "angle_from_the_leaving_atom": 110}, {"atoms": "Si2–Ge4", "group": "GeH₃", "length_ang": 2.397, "bond_order": 0.95, "charge": 0.18, "angle_from_the_leaving_atom": 110}], "highest_filled_eV": -9.087, "lowest_empty_eV": 0.9}, "etchant_with_its_waters": {"molecules": "4 H₂O", "highest_filled_eV": -11.552}}, "mechanism": "associative: the centre takes a new group, and the bond breaks afterwards", "lowest_path_found": [{"point": "the reactants' complex", "molecules": "Ge₂SiH₈O + 4 H₂O", "free_energy_at_25_C_kJ_per_mol": {"ωB97M-V": 11.2, "PBE0-D3(BJ)": 7.1, "r²SCAN-D4": 7.6, "LC-ωPBE-D3(BJ)": 9.2, "ωB97M-V in C-PCM": 17.7}, "energy_without_thermal_terms_by_ωB97M-V_kJ_per_mol": -36.6, "centre": "Si2", "centre's_charge": 0.76, "centre's_neighbours": [{"atoms": "Si2–H5", "group": "H, which leaves", "length_ang": 1.491, "bond_order": 0.9, "charge": -0.16}, {"atoms": "Si2–O1", "group": "OH", "length_ang": 1.668, "bond_order": 0.75, "charge": -0.9, "hydrogen_bonds_accepted": 1, "angle_from_the_leaving_atom": 109}, {"atoms": "Si2–Ge3", "group": "GeH₃", "length_ang": 2.395, "bond_order": 0.96, "charge": 0.18, "angle_from_the_leaving_atom": 109}, {"atoms": "Si2–Ge4", "group": "GeH₃", "length_ang": 2.393, "bond_order": 0.97, "charge": 0.19, "angle_from_the_leaving_atom": 109}]}, {"point": "saddle 1", "what": "Between the two ends of its descents, Si2–O6 forms, H18 moves from O6 to O8 and H22 moves from O8 to O9.", "unstable_mode_per_cm": "559i", "that_mode_mostly_changes": ["O9–H22", "O8–H22"], "free_energy_at_25_C_kJ_per_mol": {"ωB97M-V": 83.4, "PBE0-D3(BJ)": 74.9, "r²SCAN-D4": 68.0, "LC-ωPBE-D3(BJ)": 88.3, "ωB97M-V in C-PCM": 89.9}, "energy_without_thermal_terms_by_ωB97M-V_kJ_per_mol": 42.5, "note": "By ωB97M-V, with the thermal terms, it lies under a neighbouring minimum, and so is no barrier from that side.", "centre": "Si2", "centre's_charge": 1.0, "centre's_neighbours": [{"atoms": "Si2–H5", "group": "H, which leaves", "length_ang": 1.492, "bond_order": 0.85, "charge": -0.2}, {"atoms": "Si2–O1", "group": "OH", "length_ang": 1.716, "bond_order": 0.65, "charge": -0.87, "hydrogen_bonds_accepted": 1, "angle_from_the_leaving_atom": 119}, {"atoms": "Si2–Ge3", "group": "GeH₃", "length_ang": 2.403, "bond_order": 0.9, "charge": 0.14, "angle_from_the_leaving_atom": 121}, {"atoms": "Si2–Ge4", "group": "GeH₃", "length_ang": 2.625, "bond_order": 0.65, "charge": -0.08, "angle_from_the_leaving_atom": 86}, {"atoms": "Si2–O6", "group": "OH", "length_ang": 1.804, "bond_order": 0.49, "charge": -0.87, "hydrogen_bonds_accepted": 1, "angle_from_the_leaving_atom": 92}], "other_changing_bonds": [{"atoms": "O6–H18", "length_ang": 1.482, "bond_order": 0.22}, {"atoms": "O8–H18", "length_ang": 1.046, "bond_order": 0.62}, {"atoms": "O8–H22", "length_ang": 1.174, "bond_order": 0.46}, {"atoms": "O9–H22", "length_ang": 1.251, "bond_order": 0.38}]}, {"point": "intermediate 1", "what": "an adduct", "molecules": "Ge₂SiH₉O₂⁻ + H₃O⁺ + 2 H₂O", "free_energy_at_25_C_kJ_per_mol": {"ωB97M-V": 89.1, "PBE0-D3(BJ)": 82.8, "r²SCAN-D4": 77.6, "LC-ωPBE-D3(BJ)": 96.5, "ωB97M-V in C-PCM": 96.1}, "energy_without_thermal_terms_by_ωB97M-V_kJ_per_mol": 36.7, "centre": "Si2", "centre's_charge": 1.02, "centre's_neighbours": [{"atoms": "Si2–H5", "group": "H, which leaves", "length_ang": 1.492, "bond_order": 0.85, "charge": -0.2}, {"atoms": "Si2–O1", "group": "OH", "length_ang": 1.727, "bond_order": 0.63, "charge": -0.85, "hydrogen_bonds_accepted": 1, "angle_from_the_leaving_atom": 118}, {"atoms": "Si2–Ge3", "group": "GeH₃", "length_ang": 2.649, "bond_order": 0.63, "charge": -0.1, "angle_from_the_leaving_atom": 84}, {"atoms": "Si2–Ge4", "group": "GeH₃", "length_ang": 2.401, "bond_order": 0.9, "charge": 0.14, "angle_from_the_leaving_atom": 122}, {"atoms": "Si2–O7", "group": "OH", "length_ang": 1.773, "bond_order": 0.53, "charge": -0.9, "hydrogen_bonds_accepted": 1, "angle_from_the_leaving_atom": 94}]}, {"point": "saddle 2", "what": "Between the two ends of its descents, Si2–H5 breaks and H24 moves from O6 to H5.", "unstable_mode_per_cm": "926i", "that_mode_mostly_changes": ["H5–H24", "O6–H24", "Si2–H5"], "free_energy_at_25_C_kJ_per_mol": {"ωB97M-V": 103.0, "PBE0-D3(BJ)": 92.1, "r²SCAN-D4": 81.9, "LC-ωPBE-D3(BJ)": 103.1, "ωB97M-V in C-PCM": 108.9}, "energy_without_thermal_terms_by_ωB97M-V_kJ_per_mol": 66.1, "centre": "Si2", "centre's_charge": 1.03, "centre's_neighbours": [{"atoms": "Si2–H5", "group": "H, which leaves", "length_ang": 1.77, "bond_order": 0.39, "charge": -0.31}, {"atoms": "Si2–O1", "group": "OH", "length_ang": 1.739, "bond_order": 0.6, "charge": -0.95, "hydrogen_bonds_accepted": 0, "angle_from_the_leaving_atom": 175}, {"atoms": "Si2–Ge3", "group": "GeH₃", "length_ang": 2.394, "bond_order": 0.9, "charge": 0.17, "angle_from_the_leaving_atom": 80}, {"atoms": "Si2–Ge4", "group": "GeH₃", "length_ang": 2.401, "bond_order": 0.89, "charge": 0.14, "angle_from_the_leaving_atom": 83}, {"atoms": "Si2–O9", "group": "OH", "length_ang": 1.712, "bond_order": 0.66, "charge": -0.87, "hydrogen_bonds_accepted": 1, "angle_from_the_leaving_atom": 84}], "other_changing_bonds": [{"atoms": "H5–H24", "length_ang": 1.092, "bond_order": 0.31}, {"atoms": "O6–H24", "length_ang": 1.144, "bond_order": 0.5}]}, {"point": "the products' complex", "molecules": "Ge₂SiH₈O₂ + H₂ + 3 H₂O", "free_energy_at_25_C_kJ_per_mol": {"ωB97M-V": -63.4, "PBE0-D3(BJ)": -56.6, "r²SCAN-D4": -66.3, "LC-ωPBE-D3(BJ)": -60.2, "ωB97M-V in C-PCM": -63.9}, "energy_without_thermal_terms_by_ωB97M-V_kJ_per_mol": -84.8, "centre": "Si2", "centre's_charge": 1.15, "centre's_neighbours": [{"atoms": "Si2–H5", "group": "H₂, which leaves", "length_ang": 4.793, "bond_order": 0, "charge": 0.0}, {"atoms": "Si2–O1", "group": "OH", "length_ang": 1.656, "bond_order": 0.76, "charge": -0.93, "hydrogen_bonds_accepted": 0}, {"atoms": "Si2–Ge3", "group": "GeH₃", "length_ang": 2.389, "bond_order": 0.94, "charge": 0.18}, {"atoms": "Si2–Ge4", "group": "GeH₃", "length_ang": 2.403, "bond_order": 0.9, "charge": 0.12}, {"atoms": "Si2–O6", "group": "OH", "length_ang": 1.652, "bond_order": 0.78, "charge": -0.94, "hydrogen_bonds_accepted": 0}], "imaginary_modes_counted_as_real_per_cm": ["72i", "53i"]}], "barrier": {"at_25_C_kJ_per_mol": {"ωB97M-V": 103.0, "PBE0-D3(BJ)": 92.1, "r²SCAN-D4": 81.9, "LC-ωPBE-D3(BJ)": 103.1, "ωB97M-V in C-PCM": 108.9}, "range_over_the_methods_kJ_per_mol": 27.0, "that_range_as_percent_of_ωB97M-V's_barrier": 26, "by_ωB97M-V_it_runs": "from the separate reactants to saddle 2", "its_parts_by_ωB97M-V_kJ_per_mol": {"energy_in_a_vacuum": 83.1, "the_continuum": -17.0, "zero_point_energy": -8.4, "thermal_enthalpy": -1.1, "minus_T_times_entropy": 46.4}, "the_same_rise_by_the_structures'_B3LYP-D4_kJ_per_mol": 111.6, "the_same_rise_in_repeats_kJ_per_mol": {"ωB97M-V/def2-QZVPPD": 106.2, "ωB97M-V by Psi4": 102.9}}, "rates": [{"celsius": 25, "barrier_by_ωB97M-V_kJ_per_mol": 103.0, "log10_of_the_rate_per_second_in_pure_water": {"ωB97M-V": -5.3, "PBE0-D3(BJ)": -3.3, "r²SCAN-D4": -1.6, "LC-ωPBE-D3(BJ)": -5.3, "ωB97M-V in C-PCM": -6.3}}, {"celsius": 80, "barrier_by_ωB97M-V_kJ_per_mol": 112.2, "log10_of_the_rate_per_second_in_pure_water": {"ωB97M-V": -3.7, "PBE0-D3(BJ)": -2.1, "r²SCAN-D4": -0.6, "LC-ωPBE-D3(BJ)": -3.7, "ωB97M-V in C-PCM": -4.6}}, {"celsius": 160, "barrier_by_ωB97M-V_kJ_per_mol": 125.6, "log10_of_the_rate_per_second_in_pure_water": {"ωB97M-V": -2.2, "PBE0-D3(BJ)": -0.9, "r²SCAN-D4": 0.4, "LC-ωPBE-D3(BJ)": -2.2, "ωB97M-V in C-PCM": -2.9}}], "another_path": {"mechanism": "direct: no adduct of the new group was found to lie on the path", "points": ["the reactants' complex", {"point": "saddle 3", "what": "Between the two ends of its descents, Si2–O8 forms, Si2–H5 breaks, H21 moves from O7 to H5, H23 moves from O9 to O7 and H24 moves from O8 to O9.", "unstable_mode_per_cm": "737i", "that_mode_mostly_changes": ["H5–H21", "O7–H21"], "free_energy_at_25_C_kJ_per_mol": {"ωB97M-V": 110.6, "PBE0-D3(BJ)": 99.5, "r²SCAN-D4": 87.6, "LC-ωPBE-D3(BJ)": 109.5, "ωB97M-V in C-PCM": 117.2}, "energy_without_thermal_terms_by_ωB97M-V_kJ_per_mol": 75.8, "centre": "Si2", "centre's_charge": 1.01, "centre's_neighbours": [{"atoms": "Si2–H5", "group": "H, which leaves", "length_ang": 1.702, "bond_order": 0.45, "charge": -0.29}, {"atoms": "Si2–O1", "group": "OH", "length_ang": 1.764, "bond_order": 0.54, "charge": -0.91, "hydrogen_bonds_accepted": 1, "angle_from_the_leaving_atom": 174}, {"atoms": "Si2–Ge3", "group": "GeH₃", "length_ang": 2.404, "bond_order": 0.9, "charge": 0.16, "angle_from_the_leaving_atom": 82}, {"atoms": "Si2–Ge4", "group": "GeH₃", "length_ang": 2.402, "bond_order": 0.9, "charge": 0.14, "angle_from_the_leaving_atom": 86}, {"atoms": "Si2–O8", "group": "OH", "length_ang": 1.707, "bond_order": 0.67, "charge": -0.86, "hydrogen_bonds_accepted": 1, "angle_from_the_leaving_atom": 85}], "other_changing_bonds": [{"atoms": "H5–H21", "length_ang": 1.094, "bond_order": 0.28}, {"atoms": "O7–H21", "length_ang": 1.139, "bond_order": 0.51}, {"atoms": "O7–H23", "length_ang": 1.036, "bond_order": 0.64}, {"atoms": "O9–H23", "length_ang": 1.52, "bond_order": 0.2}]}, "the products' complex"], "barrier_at_25_C_kJ_per_mol": {"ωB97M-V": 110.6, "PBE0-D3(BJ)": 99.5, "r²SCAN-D4": 87.6, "LC-ωPBE-D3(BJ)": 109.5, "ωB97M-V in C-PCM": 117.2}}, "net_reaction": {"about": "That bond's reaction with the neutral reagent, between separate molecules in the continuum with no explicit water, each at 1 mol/L but for water, which is pure. Against eight measured equilibria, ωB97M-V's net reactions are 28 kJ/mol (109%) too favourable for the four in which HF replaces a borate's OH, and 6 (47%) off on average for the rest.", "smiles": "O + O[SiH]([GeH3])[GeH3] >> O[Si](O)([GeH3])[GeH3] + [H][H]", "free_energy_at_25_C_kJ_per_mol": {"ωB97M-V": -76.1, "PBE0-D3(BJ)": -67.1, "r²SCAN-D4": -79.2, "LC-ωPBE-D3(BJ)": -71.8, "CCSD(T)": -73.7, "ωB97M-V in C-PCM": -83.6}, "energy_without_thermal_terms_by_ωB97M-V_kJ_per_mol": -62.7}, "starts_in_the_search": 8950, "series": ["Si–H, with OH or GeH₃ on the centre, in which what changes is the number of GeH₃ groups on the centre", "M(OH)–H with two M′H₃ groups, in which what changes is the elements M and M′", "Si(GeH₃)₂(OH)–H with each etchant"], "structures_ang": {"the separate cluster": ["O -0.888 0.195 2.021", "Si 0.234 -0.151 0.826", "Ge 0.859 1.815 -0.393", "Ge -0.575 -1.838 -0.672", "H -1.759 0.521 1.744", "H 1.406 -0.667 1.578", "H 1.937 1.473 -1.443", "H 1.424 2.909 0.540", "H -0.359 2.405 -1.136", "H -1.830 -1.343 -1.421", "H -0.950 -3.135 0.079", "H 0.502 -2.183 -1.724"], "the reactants' complex": ["O 0.849 0.975 1.134", "Si -0.184 -0.125 1.846", "Ge 0.083 -2.313 0.910", "Ge -2.431 0.641 1.550", "H 0.105 -0.195 3.307", "O -0.912 0.360 -2.199", "O -0.270 2.613 -0.765", "O 2.873 -0.041 -0.230", "O 1.563 -0.757 -2.490", "H 1.650 0.606 0.653", "H -0.376 -2.351 -0.562", "H 1.549 -2.793 0.967", "H -0.779 -3.322 1.701", "H -2.929 0.375 0.115", "H -3.374 -0.099 2.524", "H -2.553 2.157 1.822", "H -0.753 1.200 -1.701", "H 2.436 -0.326 -1.076", "H -1.034 3.056 -0.366", "H -1.441 -0.185 -1.595", "H 3.175 -0.864 0.186", "H 0.658 -0.358 -2.414", "H 1.944 -0.370 -3.293", "H 0.151 2.116 -0.024"], "saddle 1": ["O -0.484 -0.529 1.631", "Si 0.750 0.593 1.227", "Ge 1.317 0.989 -1.074", "Ge 2.574 -1.292 1.298", "H 1.526 1.232 2.331", "O -0.460 1.931 1.202", "O -1.389 -1.648 -2.382", "O -2.385 1.791 -0.420", "O -2.486 -0.610 -0.173", "H -0.167 -1.427 1.811", "H 2.812 1.374 -1.203", "H 0.509 2.080 -1.830", "H 1.165 -0.316 -1.900", "H 2.696 -2.410 0.198", "H 4.026 -0.688 1.278", "H 2.635 -2.162 2.610", "H -0.832 2.145 2.073", "H -1.580 1.936 0.232", "H -0.477 -1.309 -2.396", "H -1.293 -2.614 -2.374", "H -2.074 2.041 -1.307", "H -2.497 0.624 -0.377", "H -1.785 -0.689 0.532", "H -2.099 -1.043 -0.986"], "intermediate 1": ["O -1.464 -0.951 -0.263", "Si 0.087 -1.550 0.204", "Ge 0.667 -2.034 -2.335", "Ge 1.972 -0.065 0.269", "H 0.245 -3.025 0.371", "O -0.494 2.830 -1.097", "O -0.284 -1.260 1.913", "O -1.977 1.457 0.514", "O -0.797 1.201 2.742", "H -1.655 -1.021 -1.211", "H 1.935 -2.959 -2.456", "H 1.012 -0.919 -3.392", "H -0.384 -2.883 -3.150", "H 1.796 1.078 -0.766", "H 2.293 0.625 1.623", "H 3.261 -0.803 -0.171", "H 0.368 2.377 -1.094", "H -0.304 3.734 -0.797", "H -1.003 -1.810 2.264", "H -0.526 0.261 2.514", "H -1.414 2.043 -0.105", "H -1.845 0.497 0.185", "H 0.030 1.705 2.793", "H -1.518 1.472 1.447"], "saddle 2": ["O -1.396 -1.622 -2.286", "Si -0.432 -1.106 -0.935", "Ge 1.157 -2.889 -1.097", "Ge 0.202 1.093 -1.662", "H 0.594 -0.722 0.456", "O 0.500 0.634 2.230", "O -2.101 0.688 2.141", "O 1.562 2.933 1.502", "O -1.679 -1.182 0.235", "H -2.104 -1.019 -2.560", "H 1.085 -3.800 0.156", "H 1.042 -3.827 -2.329", "H 2.592 -2.306 -1.113", "H -0.385 2.193 -0.738", "H -0.217 1.478 -3.106", "H 1.741 1.264 -1.585", "H 1.348 3.055 0.562", "H -0.501 0.782 2.297", "H 0.916 1.511 1.956", "H -2.059 0.022 1.406", "H -2.468 1.492 1.741", "H 2.532 2.925 1.536", "H -2.505 -1.534 -0.133", "H 0.577 -0.062 1.325"], "the products' complex": ["O 0.420 -1.145 -1.437", "Si 1.130 0.297 -1.039", "Ge 3.315 0.243 -2.003", "Ge 1.150 0.537 1.352", "H -0.017 -2.479 2.697", "O 0.350 1.588 -1.712", "O -1.690 2.583 -0.301", "O -1.642 -1.900 0.182", "O -3.116 0.431 0.558", "H -0.341 -1.452 -0.885", "H 4.090 1.542 -1.691", "H 4.139 -0.938 -1.446", "H 3.253 0.090 -3.539", "H 1.977 -0.585 2.019", "H 1.778 1.885 1.773", "H -0.271 0.480 1.956", "H -0.417 1.978 -1.205", "H -2.171 -2.642 -0.150", "H -0.529 -3.028 2.828", "H -1.347 3.008 0.500", "H -2.622 -0.410 0.418", "H -1.275 -2.210 1.028", "H -3.947 0.320 0.072", "H -2.217 1.808 0.025"], "saddle 3": ["O -1.964 0.598 0.868", "Si -0.607 0.423 -0.244", "Ge -1.604 1.431 -2.186", "Ge 1.031 1.723 0.938", "H 0.639 0.101 -1.359", "O -1.469 -0.213 3.442", "O 2.578 -1.001 -1.295", "O -0.615 -1.268 -0.011", "O 1.656 -2.670 0.376", "H -2.323 1.497 0.915", "H -0.581 2.346 -2.905", "H -2.013 0.352 -3.222", "H -2.872 2.288 -1.928", "H 2.060 0.813 1.656", "H 1.852 2.601 -0.041", "H 0.462 2.673 2.023", "H -1.683 0.076 2.521", "H -2.196 -0.803 3.690", "H 2.733 -1.389 -2.175", "H 1.552 -3.580 0.058", "H 1.602 -0.417 -1.354", "H -1.324 -1.558 0.585", "H 2.330 -1.774 -0.651", "H 0.757 -2.250 0.297"]}, "run_times": ["search by a learned potential (OrbMol-v2) plus a model of solvation (24 atoms): 657 s on 32 vCPUs (AMD EPYC).", "convergence of saddles, with the descents to their ends, by B3LYP-D4 in C-PCM water, in PySCF, 5 runs (24 atoms): 647 to 1,291 s each on 8 vCPUs (AMD EPYC).", "relaxation of the lowest candidates by B3LYP-D4 in C-PCM water, in PySCF, 4 runs (24 atoms): 199 to 578 s each on 8 vCPUs (AMD EPYC).", "vibrations by B3LYP-D4 in C-PCM water, in PySCF, 7 runs (13 to 24 atoms): 135 to 960 s each on 16 vCPUs (AMD EPYC, Intel Xeon).", "def2-TZVPD single points in PySCF, in four functionals in SMD water, and in ωB97M-V also in C-PCM and a vacuum, 15 runs (2 to 24 atoms): 5 to 756 s each on 4 vCPUs (AMD EPYC, Intel Xeon).", "search by a learned potential (OrbMol-v2) plus a model of solvation, 3 runs (12 to 13 atoms): 19 to 287 s each on 16 vCPUs (AMD EPYC, Intel Xeon).", "relaxation of the lowest candidates by B3LYP-D4 in C-PCM water, in PySCF, 5 runs (2 to 13 atoms): 12 to 197 s each on 4 vCPUs (AMD EPYC).", "vibrations by B3LYP-D4 in C-PCM water, in PySCF, 4 runs (2 to 12 atoms): 4 to 295 s each on 4 vCPUs (AMD EPYC, Intel Xeon).", "search by a learned potential (OrbMol-v2) plus a model of solvation, 2 runs (2 to 3 atoms): 10 to 13 s each on 4 vCPUs (AMD EPYC).", "ωB97M-V/def2-QZVPPD single point in SMD water, in PySCF, 6 runs (24 atoms): 175 to 291 s each on 16 vCPUs (AMD EPYC, Intel Xeon).", "ωB97M-V/def2-QZVPPD single point in SMD water, in PySCF, 2 runs (12 atoms): 51 to 93 s each on 4 vCPUs (AMD EPYC, Intel Xeon)."]}